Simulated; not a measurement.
{"formula": "Ba4TiSb4", "space_group": "P4_2/nmc", "property": "point defect", "of": {"defect": "La on Ba's site"}, "method": {"name": "HSE06 supercell at one k-point, with the atoms held where r²SCAN+rVV10 left them after a search in PBEsol, and corrected for its size", "program": "VASP 6.6.1, with our DFT code for the band gap and the permittivities, and pydefect 0.10.1 for the correction"}, "notes": ["Charges from +1 to −1 were calculated, in a supercell of 54 atoms whose images lie 10.0 Å apart. There, at one mean-value k-point, away from Γ, VASP relaxed ten defect structures with PBEsol, and then, with r²SCAN+rVV10, the best at each charge that the defect held. A relaxation stops, often at its first step in the second functional, once it is predicted to gain under 4 meV more in the first or 8 meV in the second, and that gain is counted. One that runs out of steps may have up to 50 meV left. The size correction (after Kumagai and Oba) uses a static permittivity of 16.5 to 17.0 by axis.", "Where La has a partly filled d or f shell, its levels are less sure, since its structures and spins come from semilocal functionals, and a hybrid too can misplace such a shell.", "Only the nearest neighbours are listed, so longer bonds may be left out.", "The remaining notes are on the crystal's structure and ground state.", "Without spin–orbit coupling, a narrow gap in r²SCAN+rVV10 of a compound of Sb, Te, Hg or Tl can be too wide as well as too narrow.", "With spin–orbit coupling a gap in r²SCAN+rVV10 is usually too narrow, so it needn't be nearer the real one than the gap without."], "values": {"host_band_gap_eV": 1.09, "stable_charges": [1, 0], "transition_levels": [{"charges": "+1/0", "above_valence_band_eV": 0.76, "below_conduction_band_eV": 0.33}]}, "structure": {"origin_choice": 2, "cell": {"a": 9.975, "c": 7.267}, "sites": [["Ba", "8g", 0.25, 0.0228, 0.5653], ["Ti", "2a", 0.75, 0.25, 0.75], ["Sb", "8g", 0.25, 0.5249, 0.0484]], "relaxed_in": "r²SCAN+rVV10", "starting_structure": "a calculated one from the Alexandria database"}, "ground_state": {"method": "r²SCAN+rVV10", "program": "our DFT code", "energy_above_hull_meV_per_atom": 17, "magnetic_order": "none"}, "notes_on_the_results": {"notes": ["VASP then ran HSE06 on four of the defect's structures and on the perfect cell, with the atoms held. Those are the states that were stable in r²SCAN or might become so, with any other spin that lay lowest in PBEsol but that neither of the two could hold, and the hybrid hasn't tested any other charge. The valence-band top is the perfect cell's highest level, moved by r²SCAN's step from its k-point to the true top, and the gap of 1.1 eV is HSE06's by our DFT code. These values leave out spin–orbit coupling, which narrows the ground state's gap by 0.15 eV.", "As the Fermi level rises through the gap, the defect's charge goes from +1 to 0. (+1/0) lies 0.76 eV above the valence-band top and 0.33 eV below the conduction-band bottom. No negative state was found to be stable in the gap (though the crossing (0/−1) lies only 0.31 eV inside the conduction band).", "Counting from the valence-band top, the study from r²SCAN+rVV10's energies, in the same gap, has (+1/0) at 0.76 eV.", "At a charge of +1, it has 6 Sb at 3.30 to 3.57 Å and 1 Ti at 3.46 Å, where Ba had 6 Sb at 3.54 to 3.79 Å and 1 Ti at 3.56 Å. At a charge of 0, with one unpaired electron and 59% of the atoms' spin on one Ti, it has 1 Ti at 3.27 Å and 6 Sb at 3.42 to 3.50 Å, where Ba had 6 Sb at 3.54 to 3.79 Å and 1 Ti at 3.56 Å, and lies 0.3 Å off the site.", "The remaining notes are on the crystal's structure and ground state.", "Another structure of this formula, one built by analogy with a form of Ba₄TiAs₄, in space group P-43n, lies 17 meV per atom below the crystal."], "on_the_method": {"known_error": "Twenty donors' levels were 0.13 eV from measured ones on average, but the eight deeper than 0.1 eV were 0.3 off and the worst 1.2."}}, "run_times": {"this_property": ["Our DFT code, r²SCAN single point, 2 runs (18 atoms): 16 s (16 k-points) and 27 s (54 k-points) on 4 vCPUs (AMD EPYC).", "Our DFT code, r²SCAN single point with band energies, 3 runs (18 atoms, 54 k-points): from 12 s (bands at 9 k-points) to 19 s (bands at 38 k-points) on 16 vCPUs (AMD EPYC), summing to 43 s.", "Our DFT code, HSE06 single point with band energies (18 atoms, 36 k-points, bands at 5 k-points): 5.9 min on 32 vCPUs (Intel Xeon).", "Our DFT code, r²SCAN single point with band energies (18 atoms, 36 k-points, bands at 4 k-points): 32 s on 4 vCPUs (Intel Xeon).", "Our DFT code, r²SCAN DFPT Γ-point phonons, permittivity and Born charges with their ground state (18 atoms, 54 k-points, further k-points of its own for the field's response): 1.8 min on 16 vCPUs (AMD EPYC).", "pydefect, finite-size charge corrections, 17 runs: 2 to 4 s each on 4 vCPUs, summing to 40 s.", "Its runs, timed or not, include those on the perfect crystal, and the semilocal search for the defect's structures."]}}